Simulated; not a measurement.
{"formula": "HfTi2AuN", "space_group": "P4/mmm", "property": "electric field gradients and quadrupole couplings", "method": {"name": "r²SCAN", "program": "dft", "known_error": "These runs use the DFT code's usual PAW data, as the ground state did."}, "notes": ["The gradients are for atoms at rest. Vzz is the tensor's principal value of largest size. A coupling is the size of eQVzz/h, for the isotope's tabulated quadrupole moment Q (Stone, IAEA, INDC(NDS)-0833, 2021).", "Spin–orbit coupling is left out, which can move the gradients at and beside Hf and Au. In our tests it moved some heavy elements' by next to nothing, and Bi's in Bi₂Se₃ by over half.", "The gradients are those of the magnetic state, whose order, uneven filling of the orbitals or slight distortion can give a site a gradient or an asymmetry that the structure's symmetry forbids. Where it makes a site's atoms differ, the largest is given. An NQR line leaves out the hyperfine field of that order, which would split it.", "The remaining notes are on the crystal's structure and ground state.", "r²SCAN can give a metal moments that are too large, or that the real one lacks, and can choose the wrong order."], "caution": "Some of these results are doubtful; see the notes after them.", "values": {"sites": {"Hf": {"Vzz_1e21_V_per_m2": -21.6, "asymmetry": 0.0, "isotope": "177Hf", "quadrupole_coupling_size_MHz": 1763, "highest_NQR_line_MHz": 378}, "Ti": {"Vzz_1e21_V_per_m2": -7.68, "asymmetry": 0.08, "isotope": "49Ti", "quadrupole_coupling_size_MHz": 45.9, "highest_NQR_line_MHz": 9.82}, "Au": {"Vzz_1e21_V_per_m2": 2.19, "asymmetry": 0.0, "Vzz_axis": "along c", "isotope": "197Au", "quadrupole_coupling_size_MHz": 29.0, "highest_NQR_line_MHz": 14.5}, "N": {"Vzz_1e21_V_per_m2": 0.68, "asymmetry": 0.0, "isotope": "14N", "quadrupole_coupling_size_MHz": 0.336, "highest_NQR_line_MHz": 0.252}}}, "structure": {"cell": {"a": 4.118, "c": 4.417}, "sites": [["Hf", "1a", 0, 0, 0], ["Ti", "2e", 0, 0.5, 0.5], ["Au", "1c", 0.5, 0.5, 0], ["N", "1b", 0, 0, 0.5]], "relaxed_in": "r²SCAN", "starting_structure": "a calculated one from the Alexandria database"}, "ground_state": {"method": "r²SCAN", "program": "dft", "energy_above_hull_meV_per_atom": 16, "magnetic_order": "antiferromagnetic"}, "notes_on_the_results": {"notes": ["By Löwdin's projections in the DFT code, Au's d orbitals hold 9.48 electrons, and dxy + dx²−y² − (dxz + dyz)/2 − dz² is −0.03, with z along the axis of Vzz. These counts move charge from anions to cations, so they compare only between sites with like neighbours, and to about 0.03 electron. A positive imbalance makes Vzz more positive, but uneven p orbitals, which aren't counted, often outweigh it.", "The gradient at Au is less sure than the known error says. Those of linear gold(I) were 11 to 38% too small, and those of square-planar gold(III) up to 1.9 mm/s off, most of all where the measured one is near zero.", "At Hf, Ti and N, a coarser mesh of k-points may change the gradient by up to a quarter, or by 0.04 × 10²¹ V/m² where it is small."]}, "run_times": {"this_property": ["r²SCAN single point with electric field gradients (10 atoms, 2,700 k-points, spin-polarised): 60 s on 16 vCPUs (Intel Xeon).", "r²SCAN single point with electric field gradients on a coarser k-mesh as a check (10 atoms, 1,210 k-points, spin-polarised): 4.0 min on 4 vCPUs (Intel Xeon).", "r²SCAN single point (10 atoms, 576 k-points, spin-polarised): 44 s on 4 vCPUs (AMD EPYC).", "Together these used 35 vCPU-minutes."]}}